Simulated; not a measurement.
{"formula": "TiV3C2As2", "space_group": "P3m1", "property": "relaxed structure and formation energy", "method": {"name": "r²SCAN", "program": "dft", "known_error": "On compounds other than oxides and halides in our tests, it missed measured formation enthalpies by 0.06 eV per atom and volumes by 1.6% on average. Its competing phases and elements may have used any of our builds. Put on one zero, their energies agreed within 0.13 meV per atom in nine of ten, but about one magnetic run in fifty ended in another state."}, "notes": ["A learned potential took the relaxation's first steps, and DFT finished it. No distortion of lower symmetry was looked for, except any that an order of spins or orbitals brings, so the crystal may be unstable against one.", "The hull is built from a list of measured and predicted phases of these elements, in the same method. Most of those were relaxed by a learned potential and then loosely by DFT, which in a few left the potential's cell as it was.", "In our tests the cohesive energies of 22 transition metals missed by 0.4 eV per atom on average, and a compound carries its elements' errors in proportion.", "The states at the Fermi level are averaged over about 0.1 eV.", "A label such as V1 counts that element's sites, in the structure's order.", "The formation energy is relative to ω-Ti (lower in r²SCAN than its usual form), bcc V, graphite and black As (not its usual form).", "Our list of phases has no other structure of this formula, so none was compared."], "values": {"formation_energy_eV_per_atom": -0.733, "energy_above_hull_meV_per_atom": 0, "cohesive_energy_eV_per_atom": 5.69, "band_gap_eV": 0.0, "states_at_fermi_level_per_eV_per_atom": 0.32, "unenhanced_sommerfeld_coefficient_mJ_per_K2_per_mol_of_atoms": 0.75, "density_g_per_cm3": 6.42, "volume_Å3_per_atom": 12.11, "magnetic_order": "none", "dimensions_of_bonding": 3, "is_polar": true, "nearest_neighbours_Å": {"V–C": 2.08, "Ti–C": 2.13, "V–As": 2.51}, "neighbours": {"Ti": "3 C at 2.13 Å, 3 As at 2.63 Å, 3 V at 2.81 Å and 6 Ti at 3.13 Å [TiC₃As₃ octahedron, angles 73 to 95°]", "V1 and V2": "3 C at 2.08 Å, 3 As at 2.51 to 2.53 Å and 9 V (3 at 2.74 and 6 at 3.13 Å) [VC₃As₃ octahedron, angles 76 to 98°]", "V3": "3 C at 2.08 Å, 3 As at 2.53 Å, 3 Ti at 2.81 Å and 6 V at 3.13 Å [VC₃As₃ octahedron, angles 77 to 98°]", "C1": "6 V at 2.08 Å", "C2": "3 V at 2.08 Å and 3 Ti at 2.13 Å", "As1": "6 V at 2.53 Å", "As2": "3 V at 2.51 Å and 3 Ti at 2.63 Å"}, "lowest_mixture_of_other_formulas": [{"formula": "V6C5", "space_group": "P3_112", "share_of_atoms": 0.458, "formation_energy_eV_per_atom": -0.662, "structure_is_from": "the Materials Project"}, {"formula": "TiAs", "space_group": "P6_3/mmc", "share_of_atoms": 0.25, "formation_energy_eV_per_atom": -1.06, "structure_is_from": "the Materials Project"}, {"formula": "VAs", "space_group": "Cmcm", "share_of_atoms": 0.25, "formation_energy_eV_per_atom": -0.658, "structure_is_from": "the Materials Project"}, {"formula": "C", "share_of_atoms": 0.042}], "energy_above_that_mixture_meV_per_atom": 0}, "structure": {"cell": {"a": 3.132, "c": 11.401}, "sites": [["Ti", "1a", 0, 0, 0], ["V", "1a", 0, 0, 0.3201], ["V", "1b", "1/3", "2/3", 0.5006], ["V", "1b", "1/3", "2/3", 0.8108], ["C", "1c", "2/3", "1/3", 0.4109], ["C", "1c", "2/3", "1/3", 0.9013], ["As", "1a", 0, 0, 0.6559], ["As", "1b", "1/3", "2/3", 0.1673]], "relaxed_in": "r²SCAN", "before_relaxation": {"source": "a calculated one, made by putting other elements into a structure from the Materials Project or the Crystallography Open Database and relaxing it with the learned potential PET-OMat", "space_group": "P3m1", "cell": {"a": 3.13, "c": 11.568}, "sites": [["Ti", "1a", 0, 0, 0], ["V", "1a", 0, 0, 0.3198], ["V", "1b", "1/3", "2/3", 0.4993], ["V", "1b", "1/3", "2/3", 0.8116], ["C", "1c", "2/3", "1/3", 0.4101], ["C", "1c", "2/3", "1/3", 0.9017], ["As", "1a", 0, 0, 0.6556], ["As", "1b", "1/3", "2/3", 0.1663]]}}, "notes_on_the_results": {"notes": ["Through its 3 C and 3 As, Ti shares a face with 1 V, edges with 6 Ti and 3 V, and corners with 9 V. Through its 3 C and 3 As, V1 shares a face with 1 Ti, edges with 9 V, and corners with 6 Ti and 3 V (V–C–V 180°). Through its 3 C and 3 As, V2 shares a face with 1 V, edges with 9 V, and corners with 9 V (V–C/As–V 138 to 180°). Through its 3 C and 3 As, V3 shares a face with 1 V, edges with 3 Ti and 6 V, and corners with 3 Ti and 6 V (V–As–V 138°).", "No lower state came from starting with parallel or opposed spins."]}, "run_times": {"relaxation_and_ground_state": ["r²SCAN single point, 9 runs (8 atoms): from 10 s (363 k-points, light settings) to 23 s (1,215 k-points) on 4 vCPUs (AMD EPYC), summing to 2.2 min.", "r²SCAN single point, 3 runs (16 atoms, spin-polarised, light settings): from 15 s (225 k-points) to 33 s (288 k-points) on 16 vCPUs (AMD EPYC), summing to 73 s.", "r²SCAN relaxation (8 atoms, 576 k-points, 6 steps): 12 s on 16 vCPUs (AMD EPYC).", "r²SCAN single point with band energies (8 atoms, 676 k-points, bands at 256 k-points): 15 s on 16 vCPUs (AMD EPYC).", "Together these used 35 vCPU-minutes."]}}